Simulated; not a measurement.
{"formula": "ICl2", "space_group": "P1", "property": "orbital make-up of the electronic states", "method": {"name": "r²SCAN+rVV10, with Löwdin's projections of the states", "program": "our DFT code", "known_error": "In our tests on 61 crystals, our DFT code and VASP agreed within 0.05 eV on a centre and 1 point on a share nine times in ten, but another choice of orbitals often changes a share by 10 to 60% of itself, and typically moves a centre by 0.1 eV, or by 0.3 for an early metal's d and 0.7 for a metal's p."}, "notes": ["Our DFT code projects the states on free atoms' orbitals, made orthogonal by Löwdin's method, and our own script averages over energy, so counts and shares are approximate.", "A shell's centre is the mean energy of the middle 80% of its filled states, over all its element's atoms, and its marks are the means around their 10% and 90% points. Its count includes its share of the bonds, so a formally empty shell has one too.", "Energies are from the valence-band top, and states are counted down to −17 eV. A shell may have gaps between its marks, so its centre is a mean and needn't be a level. Weight in a distant band can pull a mark far out, and the centre too.", "The shares of the highest filled and the lowest empty state are means over any states that are degenerate with them. Those within 0.3 eV can differ, since a flatter band nearby can outweigh that state.", "The rest of the states lies in shells that aren't named, such as most elements' outer s, or in no orbital, as between the atoms.", "These states are calculated without spin–orbit coupling, which would split I 5p.", "The remaining notes are on the crystal's structure and ground state.", "The gap of a halide in r²SCAN+rVV10 is typically 25 to 35% too narrow, by our tests.", "With spin–orbit coupling a gap in r²SCAN+rVV10 is usually too narrow, so it needn't be nearer the real one than the gap without."], "caution": "The crystal's structure or ground state is in some doubt; see the notes after the results.", "structure": {"cell": {"a": 4.178, "b": 6.884, "c": 7.562, "alpha": 83.87, "beta": 91.15, "gamma": 71.62}, "sites": [["I", "1a", 0, 0, 0], ["I", "1a", 0.1638, 0.7002, 0.5247], ["Cl", "1a", 0.0838, 0.2558, 0.7811], ["Cl", "1a", 0.4221, 0.7029, 0.8341], ["Cl", "1a", 0.6464, 0.2378, 0.1796], ["Cl", "1a", 0.9172, 0.6791, 0.2193]], "relaxed_in": "r²SCAN+rVV10", "starting_structure": "a calculated one from the Open Quantum Materials Database"}, "values": {"filled_shells": {"I 5p": {"electrons_per_atom": 4.4, "centre_eV": -2.48, "lower_mark_eV": null, "upper_mark_eV": -0.1}, "Cl 3p": {"electrons_per_atom": 5.3, "centre_eV": -2.46, "lower_mark_eV": -5.2, "upper_mark_eV": -1.0}}, "shares_within_0.3_eV_of_the_valence_band_top_percent": {"I 5p": 73, "Cl 3p": 25, "the rest": 1}, "shares_within_0.3_eV_of_the_conduction_band_bottom_percent": {"I 5p": 52, "Cl 3p": 41, "the rest": 7}, "shares_of_the_highest_filled_state_percent": {"I 5p": 83, "Cl 3p": 16, "the rest": 1}, "shares_of_the_lowest_empty_state_percent": {"I 5p": 54, "Cl 3p": 37, "the rest": 9}}, "ground_state": {"method": "r²SCAN+rVV10", "program": "our DFT code", "energy_above_hull_meV_per_atom": 22, "magnetic_order": "none"}, "notes_on_the_results": {"notes": ["Part of I 5p lies far down, among the s bands, which pull its lower mark down to −7.2 eV, so that isn't given as a value.", "The remaining notes are on the crystal's structure and ground state.", "The crystal's relaxation moved far from the starting structure.", "Learned potentials relaxed some other structures of this formula and put them higher, and DFT didn't calculate them, so one may still be lower."]}, "run_times": {"this_property": ["Our DFT code, r²SCAN+rVV10 single point with density of states (6 atoms, 112 k-points, 1,008-point k-mesh for the density of states): 26 s on 16 vCPUs (AMD EPYC)."]}}